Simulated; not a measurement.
{"formula": "Y2NbIr4Si3", "space_group": "P-4m2", "property": "optical response and colour of a metal", "method": {"name": "r²SCAN", "program": "dft", "known_error": "In our tests on 21 metals, its reflectance near 633 nm missed the measured one by 4 percentage points in the median, but by 19 to 28 in copper, TiN and AuAl₂, and in an earlier test by 38 in VN."}, "notes": ["The spectrum is that of independent particles, without local fields or spin–orbit coupling. The free electrons' damping isn't calculated, but taken as 0.1 eV. The transitions between bands are smeared by 0.1 eV, and their lifetimes, which would smooth peaks and dips, are left out.", "A reflectance is a flat surface's at normal incidence, and the colour is that of its mirror reflection in daylight. They and ε are means over polarisations. The film is free-standing and has that mean ε, and the sunlight is AM1.5G. The sphere is far smaller than the wavelength, and a value for a range is a mean over photon energy. The dip is the lowest clear local minimum from 390 to 750 nm, and its place is only rough.", "The lowest plasmon is taken as the first energy at which ε₁ rises through zero with an ε₂ under 2, or under 5 if that zero is sharp. The strongest peak of energy loss can lie far higher. Over 8 eV ε₁ often grazes zero, so the plasmon can be many eV wide, and another zero could have counted. Its energy hasn't been tested against measurement."], "values": {"unscreened_plasma_energy_of_free_electrons_eV": 2.47, "least_unscreened_plasma_energy_over_polarisations_eV": 1.72, "polarisation_of_plasmon_and_onset": "across c", "lowest_plasmon_eV": 18.88, "interband_onset_eV": null, "reflectance_percent": {"450 nm": 46, "550 nm": 43, "633 nm": 46, "650 nm": 46}, "permittivity_at_633_nm": {"ε1": 8.4, "ε2": 15}, "dip_in_reflectance": {"wavelength_nm": 510, "reflectance_percent": 42}, "interband_ε2": {"0.5 eV": 41, "0.75 eV": 27, "1 eV": 24, "1.25 eV": 19, "1.5 eV": 19, "2 eV": 15, "3 eV": 18, "5 eV": 11}, "colour_CIELAB": {"L*": 72, "a*": 4, "b*": -2, "C*": 5}, "sunlight_absorbed_by_an_opaque_piece_percent": 52, "daylight_through_a_10_nm_film_percent": 29, "width_of_hyperbolic_range_eV": 0.0, "absorption_of_a_small_sphere_in_water_um2_per_um3": {"400 to 700 nm": 11, "700 to 1350 nm": 5.3}, "mean_interband_ε2_from_800_to_2500_nm": 25}, "structure": {"cell": {"a": 4.085, "c": 10.374}, "sites": [["Y", "2g", 0, 0.5, 0.2633], ["Nb", "1a", 0, 0, 0], ["Ir", "1c", 0.5, 0.5, 0.5], ["Ir", "1d", 0, 0, 0.5], ["Ir", "2g", 0, 0.5, 0.8557], ["Si", "1b", 0.5, 0.5, 0], ["Si", "2g", 0, 0.5, 0.6254]], "relaxed_in": "r²SCAN", "starting_structure": "a calculated one from the Alexandria database"}, "ground_state": {"method": "r²SCAN", "program": "dft", "energy_above_hull_meV_per_atom": 7, "magnetic_order": "none"}, "notes_on_the_results": {"notes": ["The free electrons' plasma energy is 2.47 eV (2.8 across c and 1.7 along c). The plasmon is given for light polarised across c, where the crystal conducts best. That polarisation's ε₁ first rises through zero at 0.95 eV, but with an ε₂ of 13 that is too damped to count as a plasmon. The lowest zero that is sharp, or has little loss, is the plasmon at 18.88 eV.", "Up to 8 eV, the mean ε₂ of the transitions between bands has a local peak of 18 at 2.9 eV. For light polarised across c, the ε₂ of the transitions between bands is already over 1 at 0.3 eV, the lowest energy that is looked at, so no onset is given. A clear window, in which it stays under 1 just above the plasmon, is looked for only where the plasmon lies under 5 eV.", "At 633 nm, by axis, ε is 13 + 15i across c and −0.44 + 16i along c. Depending on the polarisation, it reflects 44% across c and 51% along c, a contrast of 7 points.", "Between 0.5 and 5 eV, a small sphere of it in water absorbs with its most prominent peak at 1.24 eV, where its cross-section for each volume is 5.6 μm² per μm³ and ε is 6.3 + 11i for the polarisation that absorbs most. By 5 eV that cross-section has risen further, to 41. The sphere's plasmon needs ε₁ near −3.5 and a small ε₂.", "From 0.3 eV, the lowest energy that is looked at, to 0.94 eV, ε₁ is negative for one polarisation and positive for another, and that is the widest of several such stretches. But to count as hyperbolic it has to be larger in size than ε₂ in both, and no such range is 0.05 eV wide. Within that stretch it comes nearest at 0.68 eV, where ε is −14 + 28i across c and 26 + 39i along c."]}, "run_times": {"this_property": ["r²SCAN single point with independent-particle optics (10 atoms, 384 k-points, 192-point k-mesh for the optics, 146 bands, k·p interpolation between the k-points): 47 s on 4 vCPUs (AMD EPYC)."]}}